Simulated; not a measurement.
{"formula": "Cd(C4H3N2Cl)2(SCN)2", "space_group": "P-1", "property": "band gap under pressure", "method": {"name": "r²SCAN+rVV10, from cells of slightly less and more volume with the shape and atoms relaxed, at 0 K", "program": "dft", "known_error": "In our tests of r²SCAN on nine mostly stiff crystals without moments, the gap's dE/d ln V was on average 1.0 eV from the measured one and its dE/dP 7 meV per GPa, though a soft crystal's error per GPa can be many times that."}, "notes": ["Its molecules, chains or layers are only weakly bound to one another, so the modulus, and any slope per GPa, is rough.", "The remaining notes are on the crystal's structure and ground state.", "The gap in r²SCAN+rVV10 is typically 20 to 30% too narrow, by our tests."], "caution": "Some of these results are doubtful; see the notes after them.", "structure": {"cell": {"a": 5.637, "b": 6.65, "c": 11.056, "alpha": 77.33, "beta": 81.14, "gamma": 73.01}, "sites": [["Cd", "1a", 0, 0, 0], ["C", "2i", 0.0388, 0.5843, 0.2246], ["C", "2i", 0.1152, 0.4401, 0.3325], ["C", "2i", 0.3053, 0.7703, 0.2501], ["C", "2i", 0.3727, 0.6264, 0.3586], ["C", "2i", 0.406, 0.2247, 0.066], ["N", "2i", 0.1356, 0.75, 0.1848], ["N", "2i", 0.2438, 0.2086, 0.0167], ["N", "2i", 0.2756, 0.4604, 0.4006], ["H", "2i", 0.0957, 0.4337, 0.8299], ["H", "2i", 0.3858, 0.9037, 0.2163], ["H", "2i", 0.5052, 0.6459, 0.4138], ["S", "2i", 0.3717, 0.7559, 0.8627], ["Cl", "2i", -0.0048, 0.2205, 0.3795]], "relaxed_in": "r²SCAN+rVV10", "starting_structure": "a measured one from the Crystallography Open Database"}, "values": {"gap_slope_with_pressure_meV_per_GPa": null, "gap_slope_with_log_volume_eV": null, "least_direct_gap_slope_with_log_volume_eV": 0.98, "hydrostatic_bulk_modulus_GPa": 12.4}, "ground_state": {"method": "r²SCAN+rVV10", "program": "dft", "energy_above_hull_meV_per_atom": 349, "band_gap_eV": 2.6, "magnetic_order": "none"}, "notes_on_the_results": {"notes": ["With 2% less and more volume (steps of 0.02 in ln V), and the shape and atoms relaxed, the pressure changes by +0.27 and −0.23 GPa, which is a bulk modulus of 12.4 GPa. Each 1% of volume changes a by 0.28%, b by 0.44% and c by 0.30%, and the angles too.", "The r²SCAN+rVV10 gap changes by −30 meV when squeezed and by +21 meV when stretched. Those make no single slope. The squeezed side alone gives a dE/d ln V of 1.49 eV and the stretched side 1.04, and neither counts as a result.", "The least direct gap changes by −21 meV when squeezed and by +19 meV when stretched, so its dE/d ln V is 0.98 eV and its dE/dP is −78.9 meV per GPa.", "A slope of under 1 eV in the volume is within the method's error, so even its sign is unsure.", "The remaining notes are on the crystal's structure and ground state.", "Its volume ends 5% smaller than in the measured structure from which it began. The calculation leaves out thermal and zero-point expansion."]}, "run_times": {"this_property": ["r²SCAN+rVV10 relaxation in a fixed cell, 11 runs (27 atoms, 120 k-points): from 20 s (1 step) to 57 s (8 steps) on 16 vCPUs (AMD EPYC), summing to 7.5 min.", "r²SCAN+rVV10 single point with band energies, 3 runs (27 atoms, 24 k-points): from 12 s (bands at 77 k-points) to 14 s (bands at 78 k-points) on 16 vCPUs (AMD EPYC), summing to 38 s.", "Together these used 2.2 vCPU-hours."]}}